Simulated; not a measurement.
{"formula": "BeTe", "space_group": "F-43m", "property": "the elastic constants, and the bulk, shear and Young's moduli", "method": {"name": "small strains, starting from the crystal as relaxed in MS2", "program": "VASP 6.6.1", "run_in": "MS2", "as_run": ["VASP strained the relaxed crystal, in MS2."], "in_general": "The cell is strained slightly along each independent direction, its atoms are relaxed, and the elastic constants are read from the stresses, in the ground state's own method and magnetic order. The moduli are Hill's means for a dense polycrystal at 0 K. They say how a perfect crystal gives at first, and nothing of when it yields or breaks. Our DFT code, VASP or ABINIT gives the forces and stresses, and our own scripts fit the constants to them. Outside our DFT code they also relax the atoms, and they correct VASP's stress for its cutoff."}, "notes": ["VASP strained the relaxed crystal, in MS2."], "structure": {"cell": {"a": 5.623}, "sites": [["Be", "4a", 0, 0, 0], ["Te", "4c", 0.25, 0.25, 0.25]], "relaxed_in": "MS2", "starting_structure": "a calculated one from the Materials Project"}, "values": {"bulk_modulus_in_GPa": 62, "shear_modulus_in_GPa": 44, "Young's_modulus_in_GPa": 107}, "notes_on_the_results": {"notes": ["Elastic constants in GPa (atoms relaxed under strains of about 1%): C₁₁ = 105, C₁₂ = 40.2, C₄₄ = 54.1.", "A polycrystal, by Hill's mean: bulk modulus 61.9 GPa, shear modulus 44.1 GPa, Young's modulus 107 GPa, Poisson's ratio 0.21."]}, "run_times": {"this_calculation": ["The learned potential PET-OMat, finite-difference Hessian to precondition DFT's relaxation, 2 runs (2 atoms): 8 to 10 s each on 4 vCPUs (AMD EPYC).", "VASP, MS2 relaxation in a fixed cell for the elastic constants, 2 runs (2 atoms, 432 k-points, 3 steps): 36 to 39 s each on 4 vCPUs.", "Together these used 6.2 vCPU-minutes."]}}